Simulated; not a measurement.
{"formula": "Ti2TaNbC4", "space_group": "P2/m", "property": "plasma frequency and Fermi velocity", "method": {"name": "r²SCAN", "program": "The DFT code and BoltzTraP2 26.3.1", "known_error": "In our tests on 28 metals, its plasma frequencies missed the measured ones by 13% in the median and were mostly too high, most of all in the magnets Fe and FeSn, at 1.7 and 2.6 times the measured."}, "notes": ["BoltzTraP2 interpolated the bands from 4862 irreducible k-points. The sums over the Fermi surface are at 300 K, without spin–orbit coupling. The plasma frequency is Drude's, unscreened. All electrons are taken to have one mean free path λ, which isn't calculated. Correlations that make electrons heavier are left out."], "values": {"plasma_frequency_eV": 5.99, "rms_fermi_velocity_1e5_m_per_s": 7.05, "resistivity_times_mean_free_path_1e-16_ohm_m2": 10.0, "lowest_plasma_frequency_eV": 5.9, "highest_plasma_frequency_eV": 6.1, "resistivity_times_mean_free_path_along_best_axis_1e-16_ohm_m2": 9.71, "resistivity_times_mean_free_path_along_worst_axis_1e-16_ohm_m2": 10.2}, "structure": {"cell": {"a": 5.384, "b": 3.118, "c": 5.399, "beta": 109.53}, "sites": [["Ti", "1a", 0, 0, 0], ["Ti", "1f", 0, 0.5, 0.5], ["Ta", "1e", 0.5, 0.5, 0], ["Nb", "1g", 0.5, 0, 0.5], ["C", "2m", 0.2461, 0, 0.75], ["C", "2n", 0.2452, 0.5, 0.247]], "relaxed_in": "r²SCAN", "starting_structure": "a calculated one from the Alexandria database"}, "ground_state": {"method": "r²SCAN", "program": "dft", "energy_above_hull_meV_per_atom": 9, "magnetic_order": "none"}, "notes_on_the_results": {"notes": ["The plasma frequency is 6.10 eV at 6° from the normal to the bc plane, 5.98 at 6° from c and 5.90 along b, with a root mean square of 5.99. On their own k-mesh, these sums have 0.29 states per eV and atom at the Fermi level.", "The resistivity times λ is 9.71 × 10⁻¹⁶ Ω m² at 6° from the normal to the bc plane, 10.1 at 6° from c and 10.2 along b, with a harmonic mean of 10.0."]}, "run_times": {"this_property": ["r²SCAN single point with band energies, 9 runs (8 atoms, 540 k-points): from 6 s (bands at 241 k-points) to 15 s (bands at 1,621 k-points) on 16 vCPUs (AMD EPYC), summing to 98 s.", "BoltzTraP2, band interpolation and Boltzmann transport, 3 runs (8 atoms, 6 bands): from 11 s (241 irreducible k-points) to 20 s (1,744 irreducible k-points) on 4 vCPUs (AMD EPYC), summing to 43 s.", "BoltzTraP2, band interpolation and Boltzmann transport (8 atoms, 6 bands, 4,862 irreducible k-points): 77 s on 32 vCPUs (AMD EPYC).", "Together these used 70 vCPU-minutes."]}}